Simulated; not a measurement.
{"material": "Ca₀.₅Pb₀.₅Hf₀.₇₅Ti₀.₂₅O₃/La₀.₅Y₀.₅ScO₃ on DyScO₃(001)", "family": "junctions of perovskite oxides", "design": {"substrate": "DyScO3", "face": "001", "first": "Ca0.5Pb0.5Hf0.75Ti0.25O3", "second": "La0.5Y0.5ScO3"}, "junction": "Ca₀.₅Pb₀.₅Hf₀.₇₅Ti₀.₂₅O₃/La₀.₅Y₀.₅ScO₃ on DyScO₃(001)", "structure": "perovskite", "substrate": "DyScO₃", "face": "(001)", "method": {"program": "dft", "version": "0.2.0 for most permittivities and relaxations of superlattices", "settings": "PAW at 520 eV. Each layer is relaxed in r²SCAN as a strained bulk crystal. Its band edges are those of a dielectric-dependent hybrid, which is PBE0 with its share of exact exchange set once to the inverse of the layer's electronic permittivity in r²SCAN. r²SCAN adds the shifts from a finer k-mesh and from spin–orbit coupling. The potentials at the atoms of an r²SCAN superlattice line up the two layers, whose middles are held while the interfaces relax, and the barriers are the mean of its two interfaces'."}, "check_against_measurements": {"summary": "The barrier for holes was compared with five measured junctions (Schafranek et al., 2011; Treske et al., 2015; Baniecki et al., 2017; Kim et al., 2019; Hoffmann et al., 2026), which are too few for a verdict. Two of the five are photoemission values that their authors think 0.3 and 0.4 eV too small, and two more junctions were left out since laboratories disagree. Its mean error was 0.58 eV in a value, more than the measured values' mean size of 0.34 eV, and 0.43 eV in a change between two junctions, which beats predicting no change (0.73 eV) only through one of the five. Two barriers calculated as 1.1 eV were measured as 0.16 and 0.30 eV, and one calculated as −0.54 eV as 0.15 eV. HSE06, which hadn't been chosen beforehand, did better on the same five, with 0.37 eV in a value and 0.16 eV in a change. The barrier for electrons did worse than predicting no change, with a mean error of 1.2 eV on six junctions, whose values were derived from valence offsets and gaps, or from tunnelling fits that their authors call underestimates (Kim et al., 2017 and 2019; Cho et al., 2021). Alloys and the gaps are unchecked.", "properties": {"barrier for holes": {"bar": "missed, with too few cases, an error in a change of 0.43 eV, against a bar of 0.35 and 0.73 for predicting no change, and an error in a value of 0.58 eV, against a bar of 0.17", "least_change_taken_as_resolved": "0.75 eV"}}, "failed": {"barrier for electrons": "an error in a change of 0.83 eV, against a bar of 0.13 and 0.27 for predicting no change"}}, "warnings": "An alloy is one small ordered cell, the interfaces are undoped, and the atoms don't vibrate. Whether a layer could be grown, or would relax its strain, separate or take another structure, is untested. Each bulk layer keeps a centre of inversion, so a ferroelectric is calculated unpolarised. The superlattice's free planes can polarise. In five junctions with a titanate, barring their moves in the plane changed the r²SCAN line-up by up to 0.05 eV. Relaxed in the DFT code's r²SCAN, eleven alloys' lattice constants lay from 0.1% below to 0.8% above the interpolated ones, so an alloy's strains can be out by that much. Two B cations in equal amounts are in rock-salt order, whose gap may be far from a random alloy's. The layers share an AO plane at one interface and a BO₂ plane at the other, and the barriers are the mean of the two. Those planes leave no charge even where the cations' valences differ, so any electron gas is left out.", "definitions": "The barrier for electrons is the second layer's conduction edge less the first's, and that for holes is the first's valence edge less the second's. Of the four methods, the last is the result, and the only one that the check against measurements speaks of. The substrate only sets the lattice in the plane. Strain is positive under tension, against a lattice that in an alloy is interpolated linearly between calculated ones.", "barriers_from_the_first_layer_into_the_second_eV": {"r²SCAN": {"electrons": 1.531, "holes": 0.734}, "HSE06": {"electrons": 1.67, "holes": 1.042}, "dielectric-dependent hybrid": {"electrons": 1.768, "holes": 1.163}, "that hybrid with spin–orbit coupling": {"electrons": 1.791, "holes": 1.163}}, "calculated_alignment": "straddling (type I)", "layers": [{"material": "Ca₀.₅Pb₀.₅Hf₀.₇₅Ti₀.₂₅O₃", "is_an_ordered_model_of_an_alloy": true, "strains_along_the_cell_vectors_in_the_plane_percent": [-1.75, -1.75], "principal_strains_in_the_plane_percent": [-1.75, -1.75], "strain_along_the_growth_percent": 1.68, "mean_bonds_A": {"Hf–O": 2.07, "Ti–O": 1.973}, "mean_B_O_B_angles_degrees": {"in the plane": 152.6, "across the plane": 156.8}, "electronic_permittivity_r2scan": 5.26, "share_of_exact_exchange": 0.19, "orbitals_of_the_edges_r2scan": {"valence": {"O 2p": 0.726, "Pb 6s": 0.264, "Pb 6p": 0.005}, "conduction": {"O 2p": 0.027, "Hf 5d": 0.197, "Ti 3d": 0.754, "Pb 6p": 0.013}}, "gap_eV": {"r²SCAN": 2.331, "HSE06": 3.185, "dielectric-dependent hybrid": 3.431, "that hybrid with spin–orbit coupling": 3.405}, "structure_before_relaxing_A": {"symbols": ["O", "O", "O", "O", "O", "O", "O", "O", "O", "O", "O", "O", "Hf", "Hf", "Hf", "Ti", "Ca", "Pb", "Ca", "Pb"], "cell": [[5.567, 0.0, 0.0], [0.0, 5.567, 0.0], [0.0, 0.0, 8.098197]], "positions": [[1.252575, 1.530925, -0.202453], [4.036075, 1.252575, 0.202453], [1.530925, 4.314425, -0.202453], [4.314425, 4.036075, 0.202453], [0.278352, 0.0, 2.024549], [2.505148, 2.7835, 2.024549], [1.252575, 1.530925, 4.251552], [4.036075, 1.252575, 3.846645], [1.530925, 4.314425, 4.251552], [4.314425, 4.036075, 3.846645], [-0.278352, 0.0, 6.073648], [3.061852, 2.7835, 6.073648], [0.0, 0.0, 0.0], [2.7835, 2.7835, 0.0], [0.0, 0.0, 4.049099], [2.7835, 2.7835, 4.049099], [2.7835, 0.0, 2.024549], [0.0, 2.7835, 2.024549], [2.7835, 0.0, 6.073648], [0.0, 2.7835, 6.073648]]}, "structure_after_relaxing_A": {"symbols": ["O", "O", "O", "O", "O", "O", "O", "O", "O", "O", "O", "O", "Hf", "Hf", "Hf", "Ti", "Ca", "Pb", "Ca", "Pb"], "cell": [[5.567, 0.0, 0.0], [0.0, 5.567, 0.0], [0.026859, 0.058777, 8.147576]], "positions": [[1.096816, 1.771976, 7.924508], [3.82825, 1.048643, 0.390503], [1.765609, 4.577134, 7.757073], [4.497043, 3.853801, 0.223068], [0.454836, -0.045162, 2.043871], [2.46553, 3.004239, 2.091563], [1.292616, 1.620696, 4.312344], [3.913291, 1.226915, 3.750158], [1.680568, 4.398861, 4.397418], [4.301244, 4.005081, 3.835232], [5.139024, 0.103939, 6.103705], [3.128329, 2.621538, 6.056013], [-0.0, -0.0, -0.0], [2.7835, 2.7835, -0.0], [0.01343, 0.029388, 4.073788], [2.79693, 2.812888, 4.073788], [2.798387, -0.167844, 2.138932], [-0.011648, 2.704269, 2.074208], [2.795473, 0.226621, 6.008645], [0.038507, 2.921507, 6.073368]]}}, {"material": "La₀.₅Y₀.₅ScO₃", "is_an_ordered_model_of_an_alloy": true, "strains_along_the_cell_vectors_in_the_plane_percent": [-1.52, -1.52], "principal_strains_in_the_plane_percent": [-1.52, -1.52], "strain_along_the_growth_percent": 1.68, "mean_bonds_A": {"Sc–O": 2.092}, "mean_B_O_B_angles_degrees": {"in the plane": 144.2, "across the plane": 144.1}, "electronic_permittivity_r2scan": 4.5, "share_of_exact_exchange": 0.222, "orbitals_of_the_edges_r2scan": {"valence": {"O 2p": 0.953, "La 5p": 0.012, "La 5d": 0.012, "Y 4d": 0.014}, "conduction": {"O 2p": 0.04, "Sc 3d": 0.685, "La 5d": 0.108, "La 4f": 0.147, "Y 4d": 0.019}}, "gap_eV": {"r²SCAN": 4.596, "HSE06": 5.897, "dielectric-dependent hybrid": 6.361, "that hybrid with spin–orbit coupling": 6.358}, "structure_before_relaxing_A": {"symbols": ["O", "O", "O", "O", "O", "O", "O", "O", "O", "O", "O", "O", "Sc", "Sc", "Sc", "Sc", "La", "Y", "La", "Y"], "cell": [[5.567, 0.0, 0.0], [0.0, 5.567, 0.0], [0.0, 0.0, 8.068878]], "positions": [[1.252575, 1.530925, -0.201711], [4.036075, 1.252575, 0.201711], [1.530925, 4.314425, -0.201711], [4.314425, 4.036075, 0.201711], [0.278366, 0.0, 2.017219], [2.505134, 2.7835, 2.017219], [1.252575, 1.530925, 4.236149], [4.036075, 1.252575, 3.832728], [1.530925, 4.314425, 4.236149], [4.314425, 4.036075, 3.832728], [-0.278366, 0.0, 6.051658], [3.061866, 2.7835, 6.051658], [0.0, 0.0, 0.0], [2.7835, 2.7835, 0.0], [0.0, 0.0, 4.034439], [2.7835, 2.7835, 4.034439], [2.7835, 0.0, 2.017219], [0.0, 2.7835, 2.017219], [2.7835, 0.0, 6.051658], [0.0, 2.7835, 6.051658]]}, "structure_after_relaxing_A": {"symbols": ["O", "O", "O", "O", "O", "O", "O", "O", "O", "O", "O", "O", "Sc", "Sc", "Sc", "Sc", "La", "Y", "La", "Y"], "cell": [[5.567, 0.0, 0.0], [0.0, 5.567, 0.0], [0.0, 0.0, 8.129447]], "positions": [[1.091117, 1.698295, 7.592533], [3.906532, 1.125439, 0.445967], [1.660468, 4.441561, 7.683481], [4.475883, 3.868705, 0.536914], [0.533548, 0.297217, 2.032362], [2.090445, 2.924184, 2.032362], [1.091117, 1.698295, 4.601638], [3.906532, 1.125439, 3.618757], [1.660468, 4.441561, 4.51069], [4.475883, 3.868705, 3.52781], [5.033452, -0.297217, 6.097085], [3.476555, 2.642816, 6.097085], [-0.0, 0.0, 0.0], [2.7835, 2.7835, 0.0], [-0.0, 0.0, 4.064724], [2.7835, 2.7835, 4.064724], [2.840265, -0.250946, 2.032362], [-0.103871, 2.504241, 2.032362], [2.726735, 0.250946, 6.097085], [0.103871, 3.062759, 6.097085]]}}], "superlattice": {"thicknesses_A": {"Ca₀.₅Pb₀.₅Hf₀.₇₅Ti₀.₂₅O₃": 22.4, "La₀.₅Y₀.₅ScO₃": 26.4}, "atoms_held": [1, 3, 6, 8, 11, 14, 17, 20, 23, 26, 29, 31, 34, 36, 39, 42, 45, 48, 51, 53, 56, 59, 63, 66, 70, 73, 76, 79, 82, 85, 89, 92, 95, 98, 102, 105, 108, 111, 115, 118], "structure_before_relaxing_A": {"symbols": ["O", "O", "O", "O", "O", "O", "O", "O", "O", "O", "O", "O", "O", "O", "O", "O", "O", "O", "O", "O", "O", "O", "O", "O", "O", "O", "O", "O", "O", "O", "O", "O", "O", "Hf", "Hf", "Hf", "Hf", "Hf", "Hf", "Hf", "Hf", "Ti", "Ti", "Ti", "Ca", "Ca", "Ca", "Pb", "Pb", "Pb", "Ca", "Ca", "Pb", "Pb", "Pb", "O", "O", "O", "O", "O", "O", "O", "O", "O", "O", "O", "O", "O", "O", "O", "O", "O", "O", "O", "O", "O", "O", "O", "O", "O", "O", "O", "O", "O", "O", "O", "O", "O", "O", "O", "O", "O", "O", "O", "Sc", "Sc", "Sc", "Sc", "Sc", "Sc", "Sc", "Sc", "Sc", "Sc", "Sc", "Sc", "Sc", "La", "La", "La", "Y", "Y", "Y", "La", "La", "La", "La", "Y", "Y", "Y"], "cell": [[5.567, 0.0, 0.0], [0.0, 5.567, 0.0], [0.073862, 0.161637, 48.826537]], "positions": [[1.143819, 1.874836, 48.603469], [1.096816, 1.771976, 7.924508], [1.123675, 1.830753, 16.072084], [3.855109, 1.10742, 8.538079], [3.881968, 1.166197, 16.685655], [1.812612, 4.679994, 48.436034], [1.765609, 4.577134, 7.757073], [1.792468, 4.635911, 15.904649], [4.523902, 3.912578, 8.370644], [4.550761, 3.971355, 16.51822], [0.454836, 5.521838, 2.043871], [0.481695, 5.580615, 10.191447], [0.508554, 0.072392, 18.339023], [2.46553, 3.004239, 2.091563], [2.492389, 3.063016, 10.239139], [2.519248, 3.121793, 18.386715], [1.292616, 1.620696, 4.312344], [1.319475, 1.679473, 12.45992], [1.346334, 1.73825, 20.607496], [3.913291, 1.226915, 3.750158], [3.94015, 1.285692, 11.897734], [3.967009, 1.344469, 20.04531], [1.680568, 4.398861, 4.397418], [1.707427, 4.457638, 12.544994], [1.734286, 4.516415, 20.69257], [4.301244, 4.005081, 3.835232], [4.328103, 4.063858, 11.982808], [4.354962, 4.122635, 20.130384], [5.139024, 0.103939, 6.103705], [5.165883, 0.162716, 14.251281], [3.128329, 2.621538, 6.056013], [3.155188, 2.680315, 14.203589], [3.182047, 2.739092, 22.351165], [-0.0, 0.0, -0.0], [0.026859, 0.058777, 8.147576], [0.053718, 0.117554, 16.295152], [2.810359, 2.842277, 8.147576], [2.837218, 2.901054, 16.295152], [0.01343, 0.029388, 4.073788], [0.040289, 0.088165, 12.221364], [0.067148, 0.146942, 20.36894], [2.79693, 2.812888, 4.073788], [2.823789, 2.871665, 12.221364], [2.850648, 2.930442, 20.36894], [2.798387, 5.399156, 2.138932], [2.825246, 5.457933, 10.286508], [2.852105, 5.51671, 18.434084], [5.555352, 2.704269, 2.074208], [5.582211, 2.763046, 10.221784], [0.04207, 2.821823, 18.36936], [2.795473, 0.226621, 6.008645], [2.822332, 0.285398, 14.156221], [0.038507, 2.921507, 6.073368], [0.065366, 2.980284, 14.220944], [0.092225, 3.039061, 22.36852], [1.164979, 1.859932, 23.901282], [1.164979, 1.859932, 32.030729], [1.164979, 1.859932, 40.160176], [3.980394, 1.287076, 24.884163], [3.980394, 1.287076, 33.01361], [3.980394, 1.287076, 41.143057], [3.906532, 1.125439, 0.445967], [1.73433, 4.603198, 23.99223], [1.73433, 4.603198, 32.121677], [1.73433, 4.603198, 40.251124], [4.549745, 4.030342, 24.97511], [4.549745, 4.030342, 33.104557], [4.549745, 4.030342, 41.234004], [4.475883, 3.868705, 0.536914], [0.60741, 0.458854, 26.470558], [0.60741, 0.458854, 34.600005], [0.60741, 0.458854, 42.729452], [2.164307, 3.085821, 26.470558], [2.164307, 3.085821, 34.600005], [2.164307, 3.085821, 42.729452], [1.164979, 1.859932, 29.039834], [1.164979, 1.859932, 37.169281], [1.164979, 1.859932, 45.298728], [3.980394, 1.287076, 28.056953], [3.980394, 1.287076, 36.1864], [3.980394, 1.287076, 44.315847], [1.73433, 4.603198, 28.948886], [1.73433, 4.603198, 37.078333], [1.73433, 4.603198, 45.20778], [4.549745, 4.030342, 27.966006], [4.549745, 4.030342, 36.095453], [4.549745, 4.030342, 44.2249], [5.107314, 5.43142, 22.405834], [5.107314, 5.43142, 30.535281], [5.107314, 5.43142, 38.664728], [5.107314, 5.43142, 46.794175], [3.550417, 2.804453, 30.535281], [3.550417, 2.804453, 38.664728], [3.550417, 2.804453, 46.794175], [0.073862, 0.161637, 24.438196], [0.073862, 0.161637, 32.567643], [0.073862, 0.161637, 40.69709], [2.857362, 2.945137, 24.438196], [2.857362, 2.945137, 32.567643], [2.857362, 2.945137, 40.69709], [2.7835, 2.7835, -0.0], [0.073862, 0.161637, 28.50292], [0.073862, 0.161637, 36.632367], [0.073862, 0.161637, 44.761814], [2.857362, 2.945137, 28.50292], [2.857362, 2.945137, 36.632367], [2.857362, 2.945137, 44.761814], [2.914127, 5.477691, 26.470558], [2.914127, 5.477691, 34.600005], [2.914127, 5.477691, 42.729452], [5.536991, 2.665878, 26.470558], [5.536991, 2.665878, 34.600005], [5.536991, 2.665878, 42.729452], [2.800597, 0.412583, 22.405834], [2.800597, 0.412583, 30.535281], [2.800597, 0.412583, 38.664728], [2.800597, 0.412583, 46.794175], [0.177733, 3.224396, 30.535281], [0.177733, 3.224396, 38.664728], [0.177733, 3.224396, 46.794175]]}, "structure_after_relaxing_A": {"symbols": ["O", "O", "O", "O", "O", "O", "O", "O", "O", "O", "O", "O", "O", "O", "O", "O", "O", "O", "O", "O", "O", "O", "O", "O", "O", "O", "O", "O", "O", "O", "O", "O", "O", "Hf", "Hf", "Hf", "Hf", "Hf", "Hf", "Hf", "Hf", "Ti", "Ti", "Ti", "Ca", "Ca", "Ca", "Pb", "Pb", "Pb", "Ca", "Ca", "Pb", "Pb", "Pb", "O", "O", "O", "O", "O", "O", "O", "O", "O", "O", "O", "O", "O", "O", "O", "O", "O", "O", "O", "O", "O", "O", "O", "O", "O", "O", "O", "O", "O", "O", "O", "O", "O", "O", "O", "O", "O", "O", "O", "Sc", "Sc", "Sc", "Sc", "Sc", "Sc", "Sc", "Sc", "Sc", "Sc", "Sc", "Sc", "Sc", "La", "La", "La", "Y", "Y", "Y", "La", "La", "La", "La", "Y", "Y", "Y"], "cell": [[5.567, 0.0, 0.0], [0.0, 5.567, 0.0], [0.073862, 0.161637, 48.826537]], "positions": [[1.145653, 1.795672, 48.274962], [1.096816, 1.771976, 7.924508], [1.111328, 1.84226, 16.073553], [3.855109, 1.10742, 8.538079], [3.875313, 1.165526, 16.666033], [1.628603, 4.503072, 48.328227], [1.765609, 4.577134, 7.757073], [1.792774, 4.644007, 15.905387], [4.523902, 3.912578, 8.370644], [4.544661, 3.979419, 16.533945], [0.495511, 5.516697, 2.0261], [0.481695, 5.580615, 10.191447], [0.509186, 0.098083, 18.330016], [2.468121, 2.991665, 2.1376], [2.492389, 3.063016, 10.239139], [2.485609, 3.110836, 18.364997], [1.321516, 1.619609, 4.321478], [1.319475, 1.679473, 12.45992], [1.322705, 1.738843, 20.670265], [3.952731, 1.232976, 3.754779], [3.94015, 1.285692, 11.897734], [3.925316, 1.341047, 20.048425], [1.726454, 4.423859, 4.394472], [1.707427, 4.457638, 12.544994], [1.691526, 4.519425, 20.659945], [4.35356, 4.001659, 3.788906], [4.328103, 4.063858, 11.982808], [4.30623, 4.160351, 20.065947], [5.14772, 0.090328, 6.098728], [5.165883, 0.162716, 14.251281], [3.154982, 2.62764, 6.071219], [3.155188, 2.680315, 14.203589], [3.20296, 2.842745, 22.288479], [-0.050885, 0.020604, 0.033607], [0.026859, 0.058777, 8.147576], [0.051293, 0.121443, 16.288016], [2.810359, 2.842277, 8.147576], [2.83477, 2.900041, 16.294909], [0.038292, 0.037371, 4.081685], [0.040289, 0.088165, 12.221364], [0.03761, 0.156448, 20.350872], [2.794589, 2.806729, 4.034543], [2.823789, 2.871665, 12.221364], [2.862958, 2.954119, 20.378619], [2.821462, 5.379078, 2.213613], [2.825246, 5.457933, 10.286508], [2.84689, 5.506225, 18.394988], [5.541599, 2.75981, 2.057958], [5.582211, 2.763046, 10.221784], [0.057765, 2.830869, 18.360719], [2.802495, 0.24233, 6.030046], [2.822332, 0.285398, 14.156221], [0.026523, 2.929574, 6.077654], [0.065366, 2.980284, 14.220944], [0.13696, 2.996308, 22.496124], [1.278145, 1.753303, 24.080322], [1.164979, 1.859932, 32.030729], [1.161463, 1.856044, 40.156239], [4.053411, 1.30987, 24.866049], [3.980394, 1.287076, 33.01361], [3.972471, 1.285135, 41.14206], [3.737388, 0.937301, 0.37007], [1.862797, 4.671817, 24.123665], [1.73433, 4.603198, 32.121677], [1.727602, 4.601307, 40.251219], [4.572639, 4.016938, 25.003781], [4.549745, 4.030342, 33.104557], [4.539072, 4.031362, 41.244532], [4.507385, 3.806904, 0.210131], [0.605345, 0.424708, 26.509392], [0.60741, 0.458854, 34.600005], [0.596001, 0.458963, 42.727145], [2.186385, 3.07475, 26.494926], [2.164307, 3.085821, 34.600005], [2.147159, 3.081917, 42.726965], [1.168437, 1.856167, 29.038984], [1.164979, 1.859932, 37.169281], [1.139941, 1.854628, 45.299248], [3.98994, 1.285844, 28.064918], [3.980394, 1.287076, 36.1864], [3.963723, 1.285417, 44.300391], [1.736753, 4.594215, 28.968778], [1.73433, 4.603198, 37.078333], [1.705056, 4.593531, 45.198932], [4.558982, 4.020111, 27.983993], [4.549745, 4.030342, 36.095453], [4.529689, 4.027793, 44.253066], [5.187927, 5.73979, 22.386774], [5.105174, 5.427975, 30.546235], [5.107314, 5.43142, 38.664728], [5.108984, 5.484825, 46.793632], [3.555038, 2.800508, 30.544055], [3.550417, 2.804453, 38.664728], [3.505693, 2.767538, 46.786101], [0.109873, 0.104358, 24.48749], [0.073862, 0.161637, 32.567643], [0.066982, 0.162534, 40.694572], [2.856593, 2.93438, 24.494794], [2.857362, 2.945137, 32.567643], [2.848897, 2.941749, 40.696755], [2.794687, 2.760288, 0.023635], [0.07599, 0.148221, 28.52152], [0.073862, 0.161637, 36.632367], [0.061849, 0.167976, 44.744676], [2.870009, 2.946683, 28.518372], [2.857362, 2.945137, 36.632367], [2.826908, 2.930286, 44.764739], [2.922949, 5.492455, 26.463742], [2.914127, 5.477691, 34.600005], [2.901591, 5.469737, 42.724839], [5.556833, 2.635767, 26.501764], [5.536991, 2.665878, 34.600005], [5.517807, 2.667638, 42.740713], [2.799114, 0.348043, 22.406268], [2.802659, 0.41256, 30.541398], [2.800597, 0.412583, 38.664728], [2.773751, 0.382402, 46.796737], [0.182227, 3.22184, 30.536022], [0.177733, 3.224396, 38.664728], [0.132353, 3.237047, 46.798222]]}}, "run_times": ["r²SCAN relaxation of a strained layer in the DFT code, 4 runs (20 atoms): 47 to 161 s each on 16 vCPUs (AMD EPYC, Intel Xeon).", "r²SCAN bands and permittivity of a strained layer in the DFT code, 2 runs (20 atoms): 63 to 193 s each on 16 vCPUs (AMD EPYC, Intel Xeon).", "r²SCAN, HSE06, dielectric-dependent hybrid and spin–orbit levels of a strained layer in the DFT code, 2 runs (20 atoms): 211 to 429 s each on 16 vCPUs (AMD EPYC, Intel Xeon).", "r²SCAN relaxation of the superlattice (120 atoms): 457 s on 16 vCPUs (Intel Xeon)."]}